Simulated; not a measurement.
{"formula": "Ba2Pd6ZnGa", "space_group": "C2/m", "property": "electric field gradients and quadrupole couplings", "method": {"name": "r²SCAN", "program": "our DFT code", "known_error": "In our tests on 74 crystals, 83 quadrupole couplings of various elements lay typically 10% from the measured ones, and within 25% four times in five, though small ones can be far off."}, "notes": ["The gradients are for atoms at rest. Vzz is the tensor's principal value of largest size. A coupling is the size of eQVzz/h, for the isotope's tabulated quadrupole moment Q (Stone, IAEA, INDC(NDS)-0833, 2021). A site's number counts its element's sites in the structure's order."], "caution": "Some of these results are doubtful; see the notes after them.", "structure": {"cell": {"a": 12.353, "b": 5.623, "c": 8.379, "beta": 131.97}, "sites": [["Ba", "4i", 0.2539, 0, 0.8007], ["Pd", "4i", 0.2499, 0, 0.3927], ["Pd", "8j", 0.017, 0.2477, 0.2715], ["Zn", "2a", 0, 0, 0], ["Ga", "2d", 0, 0.5, 0.5]], "relaxed_in": "r²SCAN", "starting_structure": "a calculated one from the Alexandria database"}, "values": {"sites": {"Ba": {"Vzz_1e21_V_per_m2": -0.92, "asymmetry": 0.82, "isotope": "137Ba", "quadrupole_coupling_size_MHz": 5.25, "highest_NQR_line_MHz": 2.91}, "Pd1": {"Vzz_1e21_V_per_m2": -9.55, "asymmetry": 0.57, "isotope": "105Pd", "quadrupole_coupling_size_MHz": 152, "highest_NQR_line_MHz": 43.3}, "Pd2": {"Vzz_1e21_V_per_m2": -11.5, "asymmetry": 0.31, "isotope": "105Pd", "quadrupole_coupling_size_MHz": 183, "highest_NQR_line_MHz": 54.0}, "Zn": {"Vzz_1e21_V_per_m2": -8.93, "asymmetry": 0.17, "isotope": "67Zn", "quadrupole_coupling_size_MHz": 26.3, "highest_NQR_line_MHz": 7.85}, "Ga": {"Vzz_1e21_V_per_m2": -11.8, "asymmetry": 0.0, "Vzz_axis": "at 37° to its shortest bond (to Pd)", "isotope": "69Ga", "quadrupole_coupling_size_MHz": 48.6, "highest_NQR_line_MHz": 24.3}}}, "ground_state": {"method": "r²SCAN", "program": "our DFT code", "energy_above_hull_meV_per_atom": 67, "magnetic_order": "none"}, "notes_on_the_results": {"notes": ["By Löwdin's projections, Ga's p orbital along the axis of Vzz holds 0.91 electrons, and the two across it 0.62 each on average. These counts move charge from anions to cations, so they compare only between sites with like neighbours, and to about 0.03 electron. In our tests such counts followed large changes of a gradient, but not always those of about 10%.", "The gradient at Pd1 and Pd2 is what is left of large parts that cancel. In our repeats of gradients over 0.3 × 10²¹ V/m² that passed our other checks, our DFT code's and VASP's sizes differed by over a quarter at 3 of 36 sites of Pd and 12 of 55 of Pt.", "At Ba, Pd1, Pd2 and Zn, a coarser mesh of k-points may change the gradient by up to a quarter, or by 0.04 × 10²¹ V/m² where it is small.", "Where the asymmetry is near 1, Vzz's sign and axis say little."]}, "run_times": {"this_property": ["Our DFT code, r²SCAN single point with electric field gradients, 2 runs (10 atoms): 45 s (900 k-points) and 71 s (2,025 k-points) on 16 vCPUs (Intel Xeon).", "Our DFT code, r²SCAN single point (10 atoms, 486 k-points): 28 s on 16 vCPUs (Intel Xeon).", "Together these used 38 vCPU-minutes."]}}